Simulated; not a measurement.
{"series": "Responses to fields and strains: HfO2 with 1 X on cation sites, 1 Gd on cation sites and 1 anion vacancy, in a cell of 32 formula units, stress-free", "what_changes": "the element X", "about": "These values are gathered from the members' own records, and the series may have further members that aren't given here. A pair of members is compared in the methods that have both. The methods disagree on it if two put it in opposite orders, each by more than any stated margin, and it's otherwise too close to tell if one is within that margin. Signs are counted likewise. A percentage is null where the mean size is within the margin. Agreement between methods doesn't show that they're right.", "quantities": [{"quantity": "the polar phase's mean static permittivity", "methods_and_checks": ["DFT, for one domain at 0 K, from structures that the learned potential PET-MAD proposed. Each functional has its own relaxations. Against measurements, the static permittivity of stress-free cells in r²SCAN+rVV10 had errors of −31 to +145% (8 values) in HfO2 and its alloys and −11 to +27% (6 values) in ZrO2 and its alloys."], "members": [{"member": "La", "r²SCAN+rVV10": 21.5, "r²SCAN": 22.2, "PBEsol": 22.8, "LDA": 21.6, "HSE06": 21.5}, {"member": "Al", "r²SCAN+rVV10": 21.1, "r²SCAN": 21.9, "PBEsol": 22.5, "LDA": 21.3, "HSE06": 21.2}, {"member": "Y", "r²SCAN+rVV10": 21.1, "r²SCAN": 21.8, "PBEsol": 22.4, "LDA": 21.3, "HSE06": 21.0}], "agreement": {"margin": 0.2, "all methods": {"on_each_member's_sign": {"agree": 3, "disagree": 0}, "on_each_pair's_order": {"agree": 2, "disagree": 0, "too_close_to_tell": 1}}, "r²SCAN against r²SCAN+rVV10": {"on_each_member's_sign": {"agree": 3, "disagree": 0}, "on_each_pair's_order": {"agree": 2, "disagree": 0, "too_close_to_tell": 1}, "mean_difference": 0.733, "mean_absolute_difference_as_percent_of_the_mean_size": 3.5, "mean_absolute_difference_in_changes_between_members_as_percent_of_their_mean_size": 25.0}, "PBEsol against r²SCAN+rVV10": {"on_each_member's_sign": {"agree": 3, "disagree": 0}, "on_each_pair's_order": {"agree": 2, "disagree": 0, "too_close_to_tell": 1}, "mean_difference": 1.33, "mean_absolute_difference_as_percent_of_the_mean_size": 6.3, "mean_absolute_difference_in_changes_between_members_as_percent_of_their_mean_size": 25.0}, "LDA against r²SCAN+rVV10": {"on_each_member's_sign": {"agree": 3, "disagree": 0}, "on_each_pair's_order": {"agree": 2, "disagree": 0, "too_close_to_tell": 1}, "mean_difference": 0.167, "mean_absolute_difference_as_percent_of_the_mean_size": 0.8, "mean_absolute_difference_in_changes_between_members_as_percent_of_their_mean_size": 25.0}, "HSE06 against r²SCAN+rVV10": {"on_each_member's_sign": {"agree": 3, "disagree": 0}, "on_each_pair's_order": {"agree": 2, "disagree": 0, "too_close_to_tell": 1}, "mean_difference": 0.0, "mean_absolute_difference_as_percent_of_the_mean_size": 0.3, "mean_absolute_difference_in_changes_between_members_as_percent_of_their_mean_size": 50.0}}}, {"quantity": "the polar phase's e33, in C/m²", "methods_and_checks": ["DFT, for one domain at 0 K, from structures that the learned potential PET-MAD proposed. Each functional has its own relaxations. Signs are for an axis along the polarisation, as counted from the fluorite structure. This quantity wasn't checked against measurements in HfO2 or ZrO2."], "members": [{"member": "La", "r²SCAN+rVV10": -1.52, "r²SCAN": -1.38, "PBEsol": -1.43, "LDA": -1.59, "HSE06": -1.38}, {"member": "Al", "r²SCAN+rVV10": -1.45, "r²SCAN": -1.35, "PBEsol": -1.39, "LDA": -1.52, "HSE06": -1.38}, {"member": "Y", "r²SCAN+rVV10": -1.41, "r²SCAN": -1.27, "PBEsol": -1.31, "LDA": -1.45, "HSE06": -1.26}], "agreement": {"margin": 0.015, "all methods": {"on_each_member's_sign": {"agree": 3, "disagree": 0}, "on_each_pair's_order": {"agree": 2, "disagree": 0, "too_close_to_tell": 1}}, "r²SCAN against r²SCAN+rVV10": {"on_each_member's_sign": {"agree": 3, "disagree": 0}, "on_each_pair's_order": {"agree": 3, "disagree": 0}, "mean_difference": 0.127, "mean_absolute_difference_as_percent_of_the_mean_size": 8.7, "mean_absolute_difference_in_changes_between_members_as_percent_of_their_mean_size": 36.4}, "PBEsol against r²SCAN+rVV10": {"on_each_member's_sign": {"agree": 3, "disagree": 0}, "on_each_pair's_order": {"agree": 3, "disagree": 0}, "mean_difference": 0.0833, "mean_absolute_difference_as_percent_of_the_mean_size": 5.7, "mean_absolute_difference_in_changes_between_members_as_percent_of_their_mean_size": 36.4}, "LDA against r²SCAN+rVV10": {"on_each_member's_sign": {"agree": 3, "disagree": 0}, "on_each_pair's_order": {"agree": 3, "disagree": 0}, "mean_difference": -0.06, "mean_absolute_difference_as_percent_of_the_mean_size": 4.1, "mean_absolute_difference_in_changes_between_members_as_percent_of_their_mean_size": 27.3}, "HSE06 against r²SCAN+rVV10": {"on_each_member's_sign": {"agree": 3, "disagree": 0}, "on_each_pair's_order": {"agree": 2, "disagree": 0, "too_close_to_tell": 1}, "mean_difference": 0.12, "mean_absolute_difference_as_percent_of_the_mean_size": 8.2, "mean_absolute_difference_in_changes_between_members_as_percent_of_their_mean_size": 72.7}}}, {"quantity": "the polar phase's d33 with its plane clamped, in pm/V", "methods_and_checks": ["DFT, for one domain at 0 K, from structures that the learned potential PET-MAD proposed. Each functional has its own relaxations. Signs are for an axis along the polarisation, as counted from the fluorite structure. This quantity wasn't checked against measurements in HfO2 or ZrO2."], "members": [{"member": "La", "r²SCAN+rVV10": -4.06, "r²SCAN": -3.66, "PBEsol": -3.98, "LDA": -4.26, "HSE06": -3.6}, {"member": "Al", "r²SCAN+rVV10": -3.67, "r²SCAN": -3.44, "PBEsol": -3.69, "LDA": -3.86, "HSE06": -3.49}, {"member": "Y", "r²SCAN+rVV10": -3.64, "r²SCAN": -3.27, "PBEsol": -3.53, "LDA": -3.78, "HSE06": -3.17}], "agreement": {"margin": 0.05, "all methods": {"on_each_member's_sign": {"agree": 3, "disagree": 0}, "on_each_pair's_order": {"agree": 2, "disagree": 0, "too_close_to_tell": 1}}, "r²SCAN against r²SCAN+rVV10": {"on_each_member's_sign": {"agree": 3, "disagree": 0}, "on_each_pair's_order": {"agree": 2, "disagree": 0, "too_close_to_tell": 1}, "mean_difference": 0.333, "mean_absolute_difference_as_percent_of_the_mean_size": 8.8, "mean_absolute_difference_in_changes_between_members_as_percent_of_their_mean_size": 40.5}, "PBEsol against r²SCAN+rVV10": {"on_each_member's_sign": {"agree": 3, "disagree": 0}, "on_each_pair's_order": {"agree": 2, "disagree": 0, "too_close_to_tell": 1}, "mean_difference": 0.0567, "mean_absolute_difference_as_percent_of_the_mean_size": 1.8, "mean_absolute_difference_in_changes_between_members_as_percent_of_their_mean_size": 31.0}, "LDA against r²SCAN+rVV10": {"on_each_member's_sign": {"agree": 3, "disagree": 0}, "on_each_pair's_order": {"agree": 2, "disagree": 0, "too_close_to_tell": 1}, "mean_difference": -0.177, "mean_absolute_difference_as_percent_of_the_mean_size": 4.7, "mean_absolute_difference_in_changes_between_members_as_percent_of_their_mean_size": 14.3}, "HSE06 against r²SCAN+rVV10": {"on_each_member's_sign": {"agree": 3, "disagree": 0}, "on_each_pair's_order": {"agree": 2, "disagree": 0, "too_close_to_tell": 1}, "mean_difference": 0.37, "mean_absolute_difference_as_percent_of_the_mean_size": 9.8, "mean_absolute_difference_in_changes_between_members_as_percent_of_their_mean_size": 69.0}}}, {"quantity": "the tetragonal phase's mean static permittivity", "methods_and_checks": ["DFT, for one domain at 0 K, from structures that the learned potential PET-MAD proposed. Each functional has its own relaxations. Against measurements, the static permittivity of stress-free cells in r²SCAN+rVV10 had errors of −31 to +145% (8 values) in HfO2 and its alloys and −11 to +27% (6 values) in ZrO2 and its alloys."], "members": [{"member": "La", "note": "In every method the tetragonal cell has distorted with the cell's own period, and only 27 to 34% of the Hf and Zr that could have eight bonds keep them. That can halve its permittivity.", "r²SCAN+rVV10": 29.1, "r²SCAN": 30.8, "PBEsol": 31.3, "LDA": 28.1, "HSE06": 30.0}, {"member": "Al", "note": "In every method the tetragonal cell has distorted with the cell's own period, and only 34 to 57% of the Hf and Zr that could have eight bonds keep them. That can halve its permittivity. The tetragonal phase's ions don't respond linearly to fields of ±1 MV/cm in r²SCAN+rVV10, so its linear values may hold only for much smaller ones.", "r²SCAN+rVV10": 34.1, "r²SCAN": 30.3, "PBEsol": 36.0, "LDA": 35.6, "HSE06": 28.3}, {"member": "Y", "note": "In r²SCAN and HSE06 the tetragonal cell has distorted with the cell's own period, and only 57% of the Hf and Zr that could have eight bonds keep them. That can halve its permittivity. The other methods are in a less distorted form.", "r²SCAN+rVV10": 63.1, "r²SCAN": 42.4, "PBEsol": 61.4, "LDA": 42.3, "HSE06": 38.2}], "agreement": {"margin": 0.4, "all methods": {"on_each_member's_sign": {"agree": 3, "disagree": 0}, "on_each_pair's_order": {"agree": 2, "disagree": 1}}, "r²SCAN against r²SCAN+rVV10": {"on_each_member's_sign": {"agree": 3, "disagree": 0}, "on_each_pair's_order": {"agree": 2, "disagree": 1}, "mean_difference": -7.6, "mean_absolute_difference_as_percent_of_the_mean_size": 20.7, "mean_absolute_difference_in_changes_between_members_as_percent_of_their_mean_size": 65.9}, "PBEsol against r²SCAN+rVV10": {"on_each_member's_sign": {"agree": 3, "disagree": 0}, "on_each_pair's_order": {"agree": 3, "disagree": 0}, "mean_difference": 0.8, "mean_absolute_difference_as_percent_of_the_mean_size": 4.6, "mean_absolute_difference_in_changes_between_members_as_percent_of_their_mean_size": 11.5}, "LDA against r²SCAN+rVV10": {"on_each_member's_sign": {"agree": 3, "disagree": 0}, "on_each_pair's_order": {"agree": 3, "disagree": 0}, "mean_difference": -6.77, "mean_absolute_difference_as_percent_of_the_mean_size": 18.4, "mean_absolute_difference_in_changes_between_members_as_percent_of_their_mean_size": 65.6}, "HSE06 against r²SCAN+rVV10": {"on_each_member's_sign": {"agree": 3, "disagree": 0}, "on_each_pair's_order": {"agree": 2, "disagree": 1}, "mean_difference": -9.93, "mean_absolute_difference_as_percent_of_the_mean_size": 25.0, "mean_absolute_difference_in_changes_between_members_as_percent_of_their_mean_size": 75.9}}}, {"quantity": "the monoclinic phase's mean static permittivity", "methods_and_checks": ["DFT, for one domain at 0 K, from structures that the learned potential PET-MAD proposed. Each functional has its own relaxations. Against measurements, the static permittivity of stress-free cells in r²SCAN+rVV10 had errors of −31 to +145% (8 values) in HfO2 and its alloys and −11 to +27% (6 values) in ZrO2 and its alloys."], "members": [{"member": "La", "r²SCAN+rVV10": 17.8, "r²SCAN": 18.2, "PBEsol": 18.7, "LDA": 17.9, "HSE06": 17.6}, {"member": "Al", "r²SCAN+rVV10": 17.4, "r²SCAN": 17.8, "PBEsol": 18.6, "LDA": 17.7, "HSE06": 17.1}, {"member": "Y", "r²SCAN+rVV10": 17.2, "r²SCAN": 17.6, "PBEsol": 18.2, "LDA": 17.3, "HSE06": 17.0}], "agreement": {"margin": 0.2, "all methods": {"on_each_member's_sign": {"agree": 3, "disagree": 0}, "on_each_pair's_order": {"agree": 1, "disagree": 0, "too_close_to_tell": 2}}, "r²SCAN against r²SCAN+rVV10": {"on_each_member's_sign": {"agree": 3, "disagree": 0}, "on_each_pair's_order": {"agree": 2, "disagree": 0, "too_close_to_tell": 1}, "mean_difference": 0.4, "mean_absolute_difference_as_percent_of_the_mean_size": 2.3, "mean_absolute_difference_in_changes_between_members_as_percent_of_their_mean_size": 0.0}, "PBEsol against r²SCAN+rVV10": {"on_each_member's_sign": {"agree": 3, "disagree": 0}, "on_each_pair's_order": {"agree": 1, "disagree": 0, "too_close_to_tell": 2}, "mean_difference": 1.03, "mean_absolute_difference_as_percent_of_the_mean_size": 5.9, "mean_absolute_difference_in_changes_between_members_as_percent_of_their_mean_size": 50.0}, "LDA against r²SCAN+rVV10": {"on_each_member's_sign": {"agree": 3, "disagree": 0}, "on_each_pair's_order": {"agree": 1, "disagree": 0, "too_close_to_tell": 2}, "mean_difference": 0.167, "mean_absolute_difference_as_percent_of_the_mean_size": 1.0, "mean_absolute_difference_in_changes_between_members_as_percent_of_their_mean_size": 33.3}, "HSE06 against r²SCAN+rVV10": {"on_each_member's_sign": {"agree": 3, "disagree": 0}, "on_each_pair's_order": {"agree": 2, "disagree": 0, "too_close_to_tell": 1}, "mean_difference": -0.233, "mean_absolute_difference_as_percent_of_the_mean_size": 1.3, "mean_absolute_difference_in_changes_between_members_as_percent_of_their_mean_size": 16.7}}}]}